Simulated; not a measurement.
{"formula": "NaBaBO3", "space_group": "C2/m", "property": "quasiparticle band gap", "method": {"name": "G₀W₀ from r²SCAN, without phonons or spin–orbit coupling, but for the values that name the coupling", "program": "dft", "known_error": "In our tests on 25 oxides such as SnO₂, CaO and LaAlO₃, G₀W₀ from r²SCAN missed 12 measured band gaps by 0.4 eV on average, either way, and lay 0.3 above 13 edges of absorption."}, "notes": ["For the gap with spin–orbit coupling, each band edge is moved as the coupling moves it in r²SCAN.", "Excitons absorb light below this gap: by some tens of meV in a covalent semiconductor, by up to several tenths of an eV in an oxide, and by 1 to 4 eV where molecular ions or separate groups, such as NO₂⁻ or VO₄³⁻, hold them.", "The DFT code gives the quasiparticle levels, and our own scripts extrapolate them in plane waves and k-points and interpolate them onto a denser mesh of k-points.", "Coordinates of k are in the reciprocal axes of the conventional cell."], "caution": "Some of these results are doubtful; see the notes after them.", "values": {"band_gap_eV": 6.68, "gap_type": "direct, or nearly so", "valence_top_at": "Γ", "conduction_bottom_at": "Γ", "least_direct_gap_eV": 6.68, "numerical_error_eV": 0.11, "quasiparticle_weight_at_valence_top": 0.79, "quasiparticle_weight_at_conduction_bottom": 0.86, "gap_between_the_same_states_in_r²SCAN_eV": 4.47, "gap_between_the_same_states_with_bare_exchange_eV": 14.0, "band_gap_with_spin_orbit_eV": 6.68, "least_direct_gap_with_spin_orbit_eV": 6.68}, "structure": {"cell": {"a": 9.569, "b": 5.561, "c": 6.155, "beta": 99.03}, "sites": [["Na", "2a", 0, 0, 0], ["Na", "2c", 0, 0, 0.5], ["Ba", "4i", 0.3336, 0, 0.2571], ["B", "4i", 0.332, 0, 0.7485], ["O", "4i", 0.2016, 0, 0.8198], ["O", "8j", 0.1024, 0.2857, 0.2896]], "relaxed_in": "r²SCAN", "starting_structure": "a measured one from the Crystallography Open Database"}, "ground_state": {"method": "r²SCAN", "program": "dft", "energy_above_hull_meV_per_atom": 0, "band_gap_eV": 4.47, "magnetic_order": "none"}, "notes_on_the_results": {"notes": ["Other k-points, in another valley or along a flat band, lie so near an edge in energy that whether the gap is direct is too close to tell. Taken at face value, the valence band is 0.03 eV lower at a point near k = (0.25, 0, 0.17) than at Γ.", "On 48 k-points, with the screening and the empty bands cut off at 100 eV, G₀W₀'s gap is an unconverged 6.01 eV. Extrapolating the mesh, from 18 and 48 points, changes that by 0.00 eV. Extrapolating the basis, by runs with harder PAW files and cutoffs of up to 260 eV on a coarser mesh, and by a remainder that is fitted to higher cutoffs in small cells, changes it by +0.67 eV. The numerical error is about ±0.11 eV, mostly from the basis.", "Spin–orbit coupling changes r²SCAN's gap by under 0.02 eV."]}, "run_times": {"this_property": ["G₀W₀@r²SCAN quasiparticle energies with their ground state, 4 runs (12 atoms): from 7 s (6 k-points, 407 bands, 100 eV screening cutoff) to 25 s (6 k-points, 818 bands, 165 eV screening cutoff) on 4 vCPUs (AMD EPYC), summing to 56 s.", "G₀W₀@r²SCAN quasiparticle energies with their ground state, 2 runs (12 atoms): 14 s (6 k-points, 1,580 bands, 260 eV screening cutoff) and 25 s (48 k-points, 407 bands, 100 eV screening cutoff) on 16 vCPUs.", "r²SCAN single point with band energies (12 atoms, 48 k-points, bands at 17 k-points): 6 s on 4 vCPUs (AMD EPYC).", "r²SCAN+SOC single point with band energies (12 atoms, 48 k-points, with a search for the band edges over many further k-points): 12 s on 16 vCPUs (Intel Xeon).", "Together these used 18 vCPU-minutes."]}}